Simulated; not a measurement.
{"formula": "YFe4As2", "space_group": "P4_2/mnm", "property": "magnetocrystalline anisotropy and orbital moments", "method": {"name": "r²SCAN with spin–orbit coupling, in the projected form, by second variation, summed by tetrahedra, without the spins' canting", "program": "dft", "known_error": "On 20 ferromagnetic metals in our tests, given their measured structures and orders, it had the measured easy direction for 16 and the anisotropy constant within a factor of two for 10, but another order can reverse its sign. r²SCAN has no unique form for spins that can tilt. On 60 random magnets with small cells, in the DFT code but with smearing, older PAW data and coarser k-meshes, the spin–orbit part in its multicollinear form, which we trust less, differed from the projected form's by a median of 21%, and had the other sign for 6."}, "notes": ["The anisotropy is for 0 K, and includes the dipolar energy. We haven't tested the orbital moments against measurements.", "The remaining notes are on the crystal's structure and ground state.", "r²SCAN puts the magnetic metals Cr, Fe and Co too low in energy beside many of their compounds, so one that has been made can seem unstable, most of all where that element is among its competing phases.", "r²SCAN can give a metal moments that are too large, or that the real one lacks, and can choose the wrong order."], "values": {"anisotropy_constant_MJ_per_m3": -0.28, "anisotropy_energy_meV_per_magnetic_atom": -0.047, "easy_plane_at_right_angles_to": "c", "direction_is_clear_of_the_k_point_error": true, "field_that_turns_it_out_of_the_plane_T": 0.61, "spin_magnetisation_T": 1.15, "orbital_moments_μB": {"spins along c": {"Y": -0.017, "Fe": 0.07}, "spins along a": {"Y": -0.018, "Fe": 0.074}}}, "structure": {"cell": {"a": 7.565, "c": 3.724}, "sites": [["Y", "2a", 0, 0, 0], ["Fe", "8i", 0.15, 0.5828, 0], ["As", "4f", 0.2861, 0.2861, 0]], "relaxed_in": "r²SCAN", "starting_structure": "a guess, made by putting other elements into another crystal's structure, and relaxing or resizing it with learned potentials"}, "ground_state": {"method": "r²SCAN", "program": "dft", "energy_above_hull_meV_per_atom": 106, "magnetic_order": "ferromagnetic"}, "notes_on_the_results": {"notes": ["Spin–orbit coupling is added to the collinear state by second variation. In r²SCAN the spin moments within atomic spheres are Y −0.15, Fe 2.79 μB.", "The spins lie in the plane at right angles to c. Along c they cost 0.047 meV per magnetic atom more, so K = −0.281 MJ/m³, to within about 0.022 from the k-points and how they are summed.", "In meV per magnetic atom, the energy along a less that along c is made of −0.073 from spin–orbit coupling in second variation with smearing, +0.005 from removing the smearing and +0.022 from the dipolar fields between the atoms (without a sample's shape). Half the change in each element's spin–orbit energy is Y −0.005, Fe −0.082, As +0.016. That splits what two elements cause together equally between them, and would add up to the first part if second order were exact.", "Orbital moments are means over a site's atoms, projected on orthogonalised (Löwdin) atomic orbitals, in second variation, and positive where parallel to the atom's spin.", "As a magnet it has no easy axis, and so no magnetic hardness.", "The dipolar part is summed over the spin density of the run without spin–orbit coupling. It leaves out each atom's field on itself, taking an atom to be all the points that lie nearest to it. With touching spheres as the atoms, it would be +0.023 meV per magnetic atom, in place of +0.022.", "In its projected form, r²SCAN sees the spin density only along the direction that is being tested, so a tilt of the spins away from that direction has no exchange field. Symmetry lets the spins cant when they lie along some of these directions. The projected form leaves out the energy of that canting, which can exceed the whole anisotropy, and reverse its sign.", "The finest k-mesh has 2,000 points. The directions' energies are summed on it by tetrahedra, which have no smearing but converge more slowly with the k-mesh. The density, the spin and orbital moments and the elements' shares have a Gaussian smearing of 0.1 eV. The PAW data and the cutoff, of 561 eV, are the defaults of the DFT code."]}, "run_times": {"this_property": ["r²SCAN single point (14 atoms, 250 k-points, spin-polarised): 25 s on 8 vCPUs (Intel Xeon).", "NumPy and SciPy, dipolar sum over the spin density: 7 s on 8 vCPUs (Intel Xeon).", "r²SCAN single point with force-theorem magnetic anisotropy, continued from the converged state (14 atoms, 250 k-points, 2,000-point k-mesh for the non-self-consistent bands, spin-polarised): 5.2 min on 8 vCPUs (Intel Xeon).", "Together these used 46 vCPU-minutes."]}}